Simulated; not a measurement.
{"formula": "Y5HfN6", "space_group": "C2/m", "property": "surface energy and work function", "of": {"face": "(1 0 -1)", "termination": "N, with Y5HfN4 at 0.11 Å beneath it as cut"}, "method": {"name": "r²SCAN on a slab", "program": "dft", "known_error": "In our r²SCAN tests, work functions were 0.2 eV too low on average and up to 0.7 (37 faces of 16 crystals), and five elements' mean surface energies within 21% of measurement; compounds' are untested."}, "notes": ["The surface stress is rough: in our test on one face of a metal, it went from 0.8 to 1.9 N/m with the mesh and the thickness.", "The cut breaks 23.0 Y–Y (3.41 to 3.42 Å), 14.4 Y–N (2.40 to 2.52 Å), 11.5 Y–Hf (3.40 to 3.41 Å) and 2.9 Hf–N (2.30 Å) bonds per nm², for the two new faces together.", "The slab is bare and stoichiometric. A learned potential (PET-OMat) chose its cut and starting positions, from which r²SCAN relaxed it. A reconstruction may have been missed, and no other thickness was tried.", "The values leave out spin–orbit coupling."], "caution": "Some of these results are doubtful; see the notes after them.", "values": {"surface_energy_J_per_m2": 1.22, "work_function_eV": 1.82, "tensile_surface_stress_averaged_over_directions_N_per_m": 2.6, "outer_atoms_move_out_from_slab_middle_A": {"N": -0.13}}, "structure": {"cell": {"a": 5.904, "b": 10.227, "c": 5.9, "beta": 109.48}, "sites": [["Y", "2a", 0, 0, 0], ["Y", "4g", 0, 0.334, 0], ["Y", "4h", 0, 0.1666, 0.5], ["Hf", "2d", 0, 0.5, 0.5], ["N", "4i", 0.2632, 0, 0.7404], ["N", "8j", 0.2385, 0.3416, 0.7401]], "relaxed_in": "r²SCAN", "starting_structure": "a calculated one from the Alexandria database", "slab": {"atoms": 60, "thickness_A": 12.0, "surface_cell": {"a": 6.81, "b": 10.23, "gamma": 90.0}}}, "ground_state": {"method": "r²SCAN", "program": "dft", "energy_above_hull_meV_per_atom": 0, "magnetic_order": "none"}, "notes_on_the_results": {"notes": ["Those differ slightly, which adds to the error of any difference between the runs, and can by itself fail a check.", "The remaining notes are on the crystal's structure and ground state.", "The ground state's Fermi level lies about 1.3 eV above a gap of about 0.4 eV, with 1 electron between them for every 12 atoms."]}, "run_times": {"this_property": ["The learned potential PET-OMat, first guess at the structure, which DFT may not use (12 atoms): 8 s on 4 vCPUs (AMD EPYC).", "The learned potential PET-OMat, screening and relaxations of candidate slabs, 3 runs (at most 112 atoms): from 29 s (1 face) to 2.9 min (17 faces) on 16 vCPUs, summing to 4.1 min.", "r²SCAN relaxation in a fixed cell, 3 runs (cell with vacuum, 5 steps): from 45 s (24 atoms, 49 k-points) to 85 s (60 atoms, 24 k-points) on 16 vCPUs (Intel Xeon), summing to 3.2 min.", "r²SCAN single point, 3 runs: from 2.4 min to 4.9 min (both of those: 12 atoms, 1,296 k-points) on 4 vCPUs (Intel Xeon 6975P-C), summing to 12 min.", "r²SCAN single point (60 atoms, 48 k-points, cell with vacuum): 5 s on one H100 GPU.", "r²SCAN single point (12 atoms, 1,300 k-points): 51 s on 16 vCPUs (Intel Xeon).", "r²SCAN single point (24 atoms, 100 k-points, cell with vacuum): 68 s on 16 vCPUs (Intel Xeon).", "Together these used 3.2 vCPU-hours and 5 s of an H100.", "These runs were for 3 cuts of its faces together."]}}